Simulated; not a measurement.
{"formula": "Cr2B", "space_group": "I4/mcm", "property": "dilute substitutional solute", "of": {"solute": "Mn"}, "method": {"name": "r²SCAN supercell, relaxed in a fixed cell and corrected for its strain", "program": "dft", "known_error": "In pure non-magnetic metals, plain r²SCAN missed 22 measured heats of solution by 0.13 eV on average and up to 0.5, 32 changes of volume by 0.6 Å³ and up to 3.8, with transition metals' the worst, and 18 bindings with a vacancy by 0.07 eV and up to 0.2, and all three heats at saturation were 0.3 to 0.7 eV too high; no compound was checked."}, "notes": ["One atom of Mn took the place of one of Cr or B in a supercell of 96 atoms that repeats every 10.2 Å, and the atoms were relaxed in the fixed cell. Each of two unlike sites was calculated.", "The remaining notes are on the crystal's structure and ground state.", "A real form can lie above another if it is made at high pressure or temperature. DFT can also misrank two forms, as r²SCAN puts rutile above anatase, and hcp Co above bcc.", "r²SCAN puts the magnetic metals Cr, Fe and Co too low in energy beside many of their compounds, so one that has been made can seem unstable, most of all where that element is among its competing phases."], "values": {"replaces": "Cr", "heat_of_solution_from_its_element_eV": -0.03, "chemical_potential_of_the_replaced_atom_for_that_heat_from_its_element_eV": 0.0, "heat_of_solution_at_saturation_eV": 0.06, "change_of_volume_Å3_per_solute_atom": 0.6, "solute_moment_μB": 2.1}, "structure": {"cell": {"a": 5.108, "c": 4.245}, "sites": [["Cr", "8h", 0.166, 0.666, 0], ["B", "4a", 0, 0, 0.25]], "relaxed_in": "r²SCAN", "starting_structure": "a measured one from the Crystallography Open Database"}, "ground_state": {"method": "r²SCAN", "program": "dft", "energy_above_hull_meV_per_atom": 66, "magnetic_order": "none"}, "notes_on_the_results": {"notes": ["Its heat of solution on Cr is −0.03 eV, counted from antiferromagnetic δ-Mn (space group Im-3m, lower in r²SCAN than its usual form). By these energies the host lies above a mixture of other phases, and so can't grow in equilibrium. The conditions that those would set stand in for its growth, with a chemical potential, counted from the element at 0 K, of 0.00 eV for Cr. The heat would be 2.10 eV on B. At saturation the heat on Cr is 0.06 eV, with chemical potentials, counted from the elements at 0 K, of −0.09 eV for Mn and 0.00 eV for Cr, in equilibrium with solid CrB from the Materials Project and solid MnB from the Materials Project. The higher the heat at saturation, the less dissolves. The host lies 66 meV per atom above its competing phases of other formulas, and is taken as level with them for the chemical potentials, which is a convention: setting them by the host and some of those phases could move a heat by many times that much.", "With the Mn on Cr, relaxing moves the nearest atoms: 4 B by under 0.01 Å; 3 Cr by 0.02 Å outwards. The Mn stays on the site, and as nearest neighbours has 4 B at 2.18 Å and 3 Cr at 2.41 to 2.46 Å. By the cell's stress and the host's bulk modulus, each atom of Mn would swell the crystal by 0.6 Å³, or 7% of a mean atom's volume. The Mn has a moment of 2.07 μB. A real solute's may fluctuate or be screened, which this calculation can't show, and its size and heat depend on it. The cell has a net moment of 1.49 μB, along the solute's. The host's largest moments, up to 0.69 μB, are on 1 Cr at 2.4 Å from the solute's site.", "On B the Mn would change the volume by +7.1 Å³, has next to no moment, and has 2 B at 2.17 Å and 8 Cr at 2.25 Å.", "No site between the atoms was calculated. Each cell was relaxed again after the Mn had been pushed 0.3 Å off its place, so that no symmetry could hold it. That gained no more than 0.02 eV. A lower form may still have been missed. Zero-point motion and the entropy of vibrations are left out.", "The remaining notes are on the crystal's structure and ground state.", "Another structure of this formula, one from the Materials Project in space group Fddd, lies 7 meV per atom below the crystal."]}, "run_times": {"this_property": ["Choice of a supercell: 2 s on 16 vCPUs (Intel Xeon).", "r²SCAN single point (6 atoms, 3,200 k-points): 24 s on 16 vCPUs (AMD EPYC).", "r²SCAN single point, 6 runs: from 22 s (6 atoms, 3,200 k-points) to 11 min (96 atoms, 200 k-points, spin-polarised) on 16 vCPUs (AMD EPYC), summing to 18 min.", "r²SCAN relaxation in a fixed cell, 9 runs (96 atoms, 16 k-points): from 33 s (4 steps) to 6.9 min (spin-polarised, 5 steps) on 16 vCPUs (AMD EPYC), summing to 19 min.", "Together these used 10 vCPU-hours.", "Its runs, timed or not, include those on the perfect crystal, but not any shared ones behind its elements' energies and its competing phases."]}}